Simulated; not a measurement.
{"formula": "MgAg4Au4", "space_group": "I4/mmm", "property": "electric field gradients and quadrupole couplings", "method": {"name": "r²SCAN", "program": "dft", "known_error": "These runs use's own PAW data, which differ from the ground state's."}, "notes": ["The gradients are for atoms at rest. Vzz is the tensor's principal value of largest size. A coupling is the size of eQVzz/h, for the isotope's tabulated quadrupole moment Q (Stone, IAEA, INDC(NDS)-0833, 2021).", "Spin–orbit coupling is left out, which can move the gradients at and beside Au. In our tests it moved some heavy elements' by next to nothing, and Bi's in Bi₂Se₃ by over half."], "caution": "Some of these results are doubtful; see the notes after them.", "structure": {"cell": {"a": 8.699, "c": 4.129}, "sites": [["Mg", "2a", 0, 0, 0], ["Ag", "8h", 0.3342, 0.3342, 0], ["Au", "8i", 0.3283, 0, 0]], "relaxed_in": "r²SCAN", "starting_structure": "a calculated one from the Alexandria database"}, "values": {"sites": {"Mg": {"Vzz_1e21_V_per_m2": 0.39, "asymmetry": 0.0, "isotope": "25Mg", "quadrupole_coupling_size_MHz": 1.86, "highest_NQR_line_MHz": 0.557}, "Ag": {"Vzz_1e21_V_per_m2": -2.8, "asymmetry": 0.65}, "Au": {"Vzz_1e21_V_per_m2": 4.24, "asymmetry": 0.54, "Vzz_axis": "at right angles to c (along its bonds to Au and Mg)", "isotope": "197Au", "quadrupole_coupling_size_MHz": 56.1, "highest_NQR_line_MHz": 29.4}}}, "ground_state": {"method": "r²SCAN", "program": "dft", "energy_above_hull_meV_per_atom": 50, "magnetic_order": "none"}, "notes_on_the_results": {"notes": ["By Löwdin's projections in the DFT code, Au's d orbitals hold 9.80 electrons, and dxy + dx²−y² − (dxz + dyz)/2 − dz² is 0.00, with z along the axis of Vzz. These counts move charge from anions to cations, so they compare only between sites with like neighbours, and to about 0.03 electron. A positive imbalance makes Vzz more positive, but uneven p orbitals, which aren't counted, often outweigh it.", "The gradient at Au is less sure than the known error says. Those of linear gold(I) were 11 to 38% too small, and those of square-planar gold(III) up to 1.9 mm/s off, most of all where the measured one is near zero.", "At Mg and Ag, a coarser mesh of k-points may change the gradient by up to a quarter, or by 0.04 × 10²¹ V/m² where it is small."]}, "run_times": {"this_property": ["r²SCAN single point with electric field gradients (9 atoms, 2,560 k-points): 57 s on 4 vCPUs (Intel Xeon).", "r²SCAN single point with electric field gradients on a coarser k-mesh as a check (9 atoms, 1,296 k-points): 57 s on 4 vCPUs (Intel Xeon).", "r²SCAN single point (9 atoms, 648 k-points): 25 s on 4 vCPUs (AMD EPYC).", "Together these used 9.3 vCPU-minutes."]}}